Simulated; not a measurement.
{"formula": "La2TiO5", "space_group": "Pnma", "property": "point defect", "of": {"defect": "Mg on La's site", "site": ["La", "4c", 0.096, 0.25, 0.2157]}, "method": {"name": "DD-RSH-CAM supercell at one k-point, with the atoms held where r²SCAN left them after a search in PBEsol, and corrected for its size", "program": "VASP 6.6.1, with our DFT code for the band gap and the permittivities, and pydefect 0.10.1 for the correction", "known_error": "Four deep acceptors' levels were 0.4 to 1.2 eV deeper than measured."}, "notes": ["VASP then ran DD-RSH-CAM on four of the defect's structures and on the perfect cell, with the atoms held. Those are the states that were stable in r²SCAN or might become so, and the hybrid hasn't tested any other charge. The valence-band top is the perfect cell's highest level, moved by r²SCAN's step from its k-point to the true top, and the gap of 6.8 eV is DD-RSH-CAM's by our DFT code. DD-RSH-CAM's share of exact exchange falls from 100% at short range to 24% at long range, which is the inverse of the crystal's electronic permittivity, and is half way between at 0.3 Å. Where a band edge is made of d levels whose shell isn't full, DD-RSH-CAM's gap can be far too wide: by 1 to 3 eV in the monoxides from MnO to NiO (Liu et al., 2020, J. Phys.: Condens. Matter 32, 015502). In our tests it is 0.7 eV too wide in TiO₂, whose shell is empty, and in LiCoO₂, whose cobalt has no moment, it is 6.5 eV where HSE06 gives 4.2.", "This Mg has no valence electron left to give once the defect's charge is −1, so at +1 the further holes are on the host's atoms. Only the nearest neighbours are listed, so longer bonds may be left out.", "The remaining notes are on the crystal's structure and ground state.", "In a wide-gap oxide of Ti, V, Nb, Ta, Mo or W, the gap in r²SCAN is typically 0 to 15% below the measured edge of absorption, by our tests."], "caution": "Some of these results are doubtful; see the notes after them.", "structure": {"cell": {"a": 11.038, "b": 3.929, "c": 11.431}, "sites": [["La", "4c", 0.096, 0.25, 0.2157], ["La", "4c", 0.1364, 0.25, 0.5608], ["Ti", "4c", 0.1935, 0.25, 0.8722], ["O", "4c", 0.0385, 0.25, 0.8299], ["O", "4c", 0.2264, 0.25, 0.0337], ["O", "4c", 0.2618, 0.25, 0.3758], ["O", "4c", 0.2811, 0.25, 0.7298], ["O", "4c", 0.4915, 0.25, 0.102]], "relaxed_in": "r²SCAN", "starting_structure": "a measured one from the Crystallography Open Database"}, "values": {"host_band_gap_eV": 6.77, "stable_charges": [2, 1, 0, -1], "transition_levels": [{"charges": "+2/+1", "above_valence_band_eV": 1.91, "below_conduction_band_eV": 4.87}, {"charges": "+1/0", "above_valence_band_eV": 1.91, "below_conduction_band_eV": 4.87}, {"charges": "0/-1", "above_valence_band_eV": 2.09, "below_conduction_band_eV": 4.68}]}, "ground_state": {"method": "r²SCAN", "program": "our DFT code", "energy_above_hull_meV_per_atom": 0, "magnetic_order": "none"}, "notes_on_the_results": {"notes": ["Charges from +3 to −1 were calculated, in a supercell of 96 atoms whose images lie 11.0 Å apart. There, at one mean-value k-point, away from Γ, VASP relaxed 16 defect structures with PBEsol, and then, with r²SCAN, the best at each charge that the defect held. A relaxation stops, often at its first step in the second functional, once it is predicted to gain under 4 meV more in the first or 8 meV in the second, and that gain is counted. One that runs out of steps may have up to 50 meV left. The size correction (after Kumagai and Oba) uses a static permittivity of 15 to 72 by axis. Of two sites it is on the one that is lowest at a charge of −1, by 0.35 eV in PBEsol. Its other charges were started only there, and on another site its levels may differ.", "As the Fermi level rises through the gap, the defect's charge goes from +2 to +1, then 0, then −1. (+2/+1) lies 1.91 eV above the valence-band top and 4.87 eV below the conduction-band bottom. (+1/0) lies 1.91 eV above the valence-band top and 4.87 eV below the conduction-band bottom. (0/−1) lies 2.09 eV above the valence-band top and 4.68 eV below the conduction-band bottom.", "Counting from the valence-band top, the study from r²SCAN's energies, in HSE06's gap of 5.1 eV, has (+2/0) at 0.78 eV; (0/−1) at 1.16 eV. That puts (+2/0) 4.35 eV and (0/−1) 3.96 eV below HSE06's conduction-band bottom.", "At a charge of −1, it has 4 O at 2.02 to 2.21 Å, where La had 7 O at 2.38 to 2.59 Å (of which 3 O are now 2.84 to 2.91 Å away), and lies 0.6 Å off the site. At a charge of 0, with one unpaired electron and 70% of the atoms' spin on one O, it has 5 O at 2.02 to 2.31 Å, where La had 7 O at 2.38 to 2.59 Å (of which 2 O are now 2.83 to 2.93 Å away), and lies 0.3 Å off the site. At a charge of +1, it has 6 O at 2.02 to 2.70 Å, where La had 7 O at 2.38 to 2.59 Å (of which 1 O is now 3.12 Å away), and lies 0.6 Å off the site, and one O atom has moved 1.6 Å off its site, and two O have formed a bond of 1.49 Å. At a charge of +2, with one unpaired electron and 71% of the atoms' spin on one O, it has 5 O at 2.02 to 2.14 Å, where La had 7 O at 2.38 to 2.59 Å (of which 2 O are now 2.72 to 3.14 Å away), and lies 0.6 Å off the site, and one O atom has moved 1.6 Å off its site, and two O have formed a bond of 1.47 Å.", "At a charge of +1, DD-RSH-CAM leaves a force of 1.1 eV/Å, net of any in the perfect cell, on an atom, so that state might gain up to some tenths of an eV by relaxing.", "The charges +1 and 0 are stable by 0.09 eV at most, which is within this method's error, so they may not all be stable. In the study in r²SCAN, the last hole at a charge of +2 and +1 is bound hardly more deeply, if at all, than one that traps itself in the perfect crystal, which gains 0.90 eV with its self-interaction avoided. So it may belong or pass to the host, and those charges may not be stable."]}, "run_times": {"this_property": ["Our DFT code, r²SCAN DFPT permittivity and Born charges with their ground state (32 atoms, 20 k-points, further k-points of its own for the field's response): 28 s on 16 vCPUs (AMD EPYC).", "Our DFT code, RPA@r²SCAN dielectric matrix at one q-point with its ground state (32 atoms, 2 k-points, 2,068 empty bands, 150 eV screening cutoff): 1.9 min on 16 vCPUs (AMD EPYC).", "Our DFT code, DD-RSH-CAM single point (32 atoms, 12 k-points): 3.2 min on 16 vCPUs (AMD EPYC).", "Our DFT code, DD-RSH-CAM's screened stand-in single point with band energies (32 atoms, 12 k-points, bands at 2 k-points): 4.1 min on 16 vCPUs (AMD EPYC).", "Our DFT code, r²SCAN single point (32 atoms, 20 k-points): 21 s on 4 vCPUs (AMD EPYC).", "Our DFT code, HSE06 single point with band energies (32 atoms, 12 k-points, bands at 2 k-points): 4.9 min on 16 vCPUs (AMD EPYC).", "Our DFT code, r²SCAN single point with band energies (32 atoms, 48 k-points, bands at 4 k-points): 12 s on 16 vCPUs (AMD EPYC).", "Our DFT code, r²SCAN DFPT Γ-point phonons, permittivity and Born charges with their ground state (32 atoms, 20 k-points, further k-points of its own for the field's response): 1.9 min on 16 vCPUs (AMD EPYC).", "pydefect, finite-size charge corrections, 19 runs: 3 to 5 s each on 4 vCPUs (AMD EPYC), summing to 74 s.", "Its runs, timed or not, include those on the perfect crystal, and the semilocal search for the defect's structures."]}}